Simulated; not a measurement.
{"material": "amorphous Sn₆₄Zn₃₆ oxide", "nominal_atomic_percent": {"O": 62.12, "Sn": 24.24, "Zn": 13.64}, "how_its_cells_were_made": "The learned potential PET-MAD-S 1.6 cooled 6 melts of about 99 atoms (starting temperature 3200 to 4000 K) at 72 to 210 K/ps, with its pressure corrected to DFT's, to 45% of their starting temperature, and then to 300 K in a few ps. VASP, in r²SCAN+rVV10 without spin, then relaxed each glass's atoms and volume at 0 K. Springs kept the hot anions from pairing. So fast a quench leaves more disorder than a real glass has, and the composition may really crystallise or unmix.", "cell": "Number 6 of 6. One cell's values scatter about the glass's.", "atoms_in_the_cell": {"O": 61, "Sn": 24, "Zn": 13}, "structure": {"method": "A learned potential's quench, last relaxed in r²SCAN+rVV10 by our DFT code.", "cubic_cell_side_angstrom": 10.709, "positions_angstrom": {"O": [[10.09, 6.71, 7.99], [4.64, 6.24, 9.19], [3.61, 6.09, 0.98], [8.65, 9.23, 6.99], [0.02, 9.37, 4.92], [7.81, 0.68, 8.89], [0.65, 8.6, 10.24], [5.92, 8.75, 7.87], [2.65, 1.26, 9.38], [2.77, 3.44, 2.85], [9.34, 4.98, 2.59], [6.51, 7.82, 10.6], [2.3, 0.61, 3.86], [3.83, 3.58, 0.28], [3.39, 7.12, 6.56], [8.68, 8.78, 9.61], [1.09, 5.25, 0.12], [5.6, 3.17, 2.92], [1.82, 10.04, 1.4], [3.98, 2.26, 5.26], [6.29, 5.47, 1.94], [9.59, 4.45, 5.78], [2.52, 4.53, 5.63], [2.95, 4.13, 8.21], [1.34, 2.14, 6.32], [7.28, 6.3, 7.45], [8.22, 3.36, 7.78], [9.86, 0.48, 10.6], [8.7, 3.08, 1.08], [6.1, 0.39, 6.19], [5.21, 0.01, 9.35], [7.36, 7.98, 2.75], [0.77, 2.59, 0.84], [5.2, 0.02, 3.49], [5.98, 7.74, 5.38], [1.3, 5.93, 3.38], [1.9, 6.52, 8.76], [0.27, 4.04, 8.24], [3.0, 10.12, 6.81], [8.93, 1.44, 6.09], [7.95, 10.17, 4.28], [10.64, 1.23, 8.27], [0.71, 9.3, 7.63], [0.04, 2.57, 3.98], [9.85, 8.07, 1.85], [2.82, 8.61, 4.01], [3.85, 0.87, 1.1], [7.24, 10.43, 0.77], [6.51, 2.94, 5.8], [9.21, 7.18, 4.83], [3.42, 8.7, 9.65], [9.05, 6.1, 10.52], [5.38, 5.08, 6.43], [9.87, 10.61, 2.64], [6.36, 2.45, 0.05], [4.66, 8.77, 1.76], [0.89, 6.64, 5.85], [7.34, 5.12, 4.35], [7.72, 2.06, 3.5], [4.32, 5.93, 3.7], [5.21, 2.43, 8.11]], "Sn": [[7.09, 1.73, 7.35], [4.19, 3.56, 6.75], [10.28, 5.56, 4.24], [10.21, 8.14, 6.52], [6.21, 6.66, 3.74], [2.03, 2.53, 4.48], [5.3, 6.93, 7.27], [2.98, 5.14, 9.96], [4.57, 7.61, 0.09], [3.41, 10.1, 2.67], [4.63, 1.82, 10.07], [4.33, 4.53, 2.15], [0.14, 6.75, 9.91], [10.17, 2.74, 7.0], [2.68, 6.7, 4.64], [7.55, 3.9, 2.54], [7.53, 4.68, 6.33], [9.24, 8.81, 3.6], [5.79, 1.69, 4.37], [9.36, 1.11, 4.15], [10.62, 9.72, 0.98], [1.43, 5.26, 7.25], [8.06, 1.44, 0.17], [6.86, 9.57, 9.59]], "Zn": [[9.72, 10.16, 8.55], [10.48, 4.16, 1.18], [8.12, 7.25, 1.02], [2.44, 8.42, 7.96], [4.72, 10.33, 7.46], [7.07, 9.32, 5.92], [2.79, 10.3, 10.41], [0.65, 1.96, 9.85], [8.28, 6.96, 8.88], [1.75, 0.65, 7.62], [1.89, 9.89, 5.21], [2.44, 2.13, 1.42], [6.42, 9.73, 2.35]]}}, "density": {"method": "The volume that VASP's r²SCAN+rVV10 gave after the learned potential's quench.", "known_error": "It was 4% from the measured density (root mean square) in 45 oxide glasses and dense films.", "g_per_cm3": 6.32}, "thermal_conductivity": {"method": "Calculated by the harmonic theory of Allen and Feldman, in r²SCAN+rVV10 without spin, by our plane-wave PAW DFT code. That relaxed the cell's atoms again at its volume, to 0.003 eV/Å, and found its force constants by perturbation theory, at 500 eV and Γ. They were interpolated to 4×4×4 wavevectors, with the long-ranged forces of the Born charges. A mode's diffusivity sums its couplings to the others by the heat flux, and we gave that sum's delta function a Gaussian's standard deviation of 1 meV, which is four spacings of the lower half of the modes. The modes have Bose–Einstein statistics, and the structure is frozen at every temperature. Anharmonicity, the long free paths of sound waves, any electrons' heat and a film's interfaces are left out.", "known_error": "It usually reads low, and it failed its check on films. For about 55 bulk oxide glasses at room temperature, it gave a median 0.8 of the measured value, and 0.65 to 1.1 for eight in ten. About a quarter of those were measured as diffusivities, which we multiplied by our own heat capacities. For 19 oxide and nitride films the median was 0.8 too, but that range was 0.5 to 1.6, and it predicted the changes between one laboratory's films no better than assuming none. In–Zn and In–Ga–Zn oxides read 0.45 to 0.75, and no oxide of Hf or Zr could be checked. Other temperatures are nearly unchecked, and the cold values can be much lower still, as Si₃N₄'s was at 100 K.", "at_300_k_w_per_m_k": 0.775, "along_x_y_and_z_at_300_k_w_per_m_k": [0.821, 0.753, 0.75], "by_temperature_w_per_m_k": {"100 K": 0.43, "150 K": 0.566, "200 K": 0.661, "250 K": 0.728, "300 K": 0.775, "400 K": 0.833, "500 K": 0.865, "600 K": 0.884}}, "dielectric_response": {"method": "Perturbation theory in r²SCAN+rVV10 by our DFT code, on a shifted 2×2×2 mesh, with the ions' part from the harmonic modes at Γ. One soft mode can dominate that part in a cell.", "known_error": "These weren't themselves checked against measurements. In 356 oxide cells both constants were a median 2% above those of a method in VASP, whose static constant erred by about 25% against measured oxides. That one was 1.6 to 1.8 times too high for five of nine films with much La or Zr, and only 0.4 to 0.6 of the four highest measured constants, those of Nb₂O₅, SrTa₂O₆, LaLuO₃ and a bismuth borate.", "electronic_dielectric_constant": 4.29, "static_dielectric_constant": 17.9, "mean_born_charges_e": {"O": -2.06, "Sn": 4.05, "Zn": 2.2}}, "notes_on_the_results": {"remarks": ["1 of the 6 melts showed Bragg peaks at first, and ended amorphous only when cooled again, faster."]}, "run_times": ["r²SCAN+rVV10 relaxation, perturbation theory with a field and Allen–Feldman sums in our DFT code (98 atoms): 635 s on 16 vCPUs (AMD EPYC)."]}